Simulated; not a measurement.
{"formula": "RhPtCu", "space_group": "P3m1", "property": "magnetic ground state among collinear orders", "method": {"name": "r²SCAN", "program": "dft", "known_error": "On metals with no moment on V to Ni or in an f shell in our tests, it told rightly whether a magnet has a net moment or is an antiferromagnet in 4 of 7, gave moments to 7 of 18 that have no magnetic order, and made weak magnets' moments several times too large. Its competing phases and elements may have used any of our builds. Put on one zero, their energies agreed within 0.13 meV per atom in nine of ten, but about one magnetic run in fifty ended in another state."}, "notes": ["The moments are spins alone, and a site's is that within a sphere whose radius is about 0.4 of its atom's shortest bond.", "A label such as Rh1 counts that element's sites, in the structure's order.", "The values with spin–orbit coupling rest on a further run, with no atom moved and the spins started along c. All the others leave it out.", "The polarisation is averaged over about 0.1 eV.", "The magnetic orders were compared without spin–orbit coupling, which is strong on Rh, and can change which is lowest."], "caution": "Some of these results are doubtful; see the notes after them.", "structure": {"cell": {"a": 2.701, "c": 13.037}, "sites": [["Rh", "1a", 0, 0, 0], ["Rh", "1b", "1/3", "2/3", 0.1645], ["Pt", "1c", "2/3", "1/3", 0.4914], ["Pt", "1c", "2/3", "1/3", 0.822], ["Cu", "1a", 0, 0, 0.326], ["Cu", "1a", 0, 0, 0.657]], "relaxed_in": "r²SCAN", "starting_structure": "a calculated one from the Alexandria database"}, "values": {"magnetic_order": "ferromagnetic", "kind_of_order_is_decided_in_this_method": false, "net_moment_μB_per_formula_unit": 0.5, "magnetisation_T": 0.14, "site_moments_μB": {"Rh1": 0.38, "Rh2": 0.45, "Pt2": 0.09, "Cu1": 0.06}, "spin_polarisation_at_fermi_level_percent": 4, "with_spin_orbit": {"sizes_of_spin_moments_μB": {"Rh": 0.32}, "net_spin_moment_μB_per_formula_unit": 0.37}, "without_it_on_the_same_k_points": {"sizes_of_spin_moments_μB": {"Rh": 0.39}, "net_spin_moment_μB_per_formula_unit": 0.47}, "list_of_orders": [{"order": "parallel spins", "energy_meV_per_magnetic_atom": 0}, {"order": "spins opposed in all of the Rh1–Rh2 pairs at 10.99 Å", "energy_meV_per_magnetic_atom": 1.7}, {"order": "no moments", "energy_meV_per_magnetic_atom": 5.2}]}, "ground_state": {"method": "r²SCAN", "program": "dft", "energy_above_hull_meV_per_atom": 70}, "notes_on_the_results": {"notes": ["By their coarse meshes of k-points, the list's energies can be several meV off.", "The magnetic order is undecided, since the lowest states are too close to rank with confidence. One of them has opposed spins and no net moment, and the values are for another. DFT often gives a metal weak moments that the real one lacks, so this one's may not be real.", "This is the lowest state found from 11 collinear starts. The list's distances and energies, per Rh, are from rougher runs with fewer k-points, on the structure relaxed from parallel spins. With the two compared states relaxed and with the full k-points, the best other state lies 2.0 meV per Rh higher."]}}